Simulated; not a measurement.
{"formula": "Cs3FeBr5", "space_group": "I4/mcm", "property": "electronic permittivity and Born charges", "method": {"name": "HSE06 perturbation theory, with the ions held, on the structure from r²SCAN+U+rVV10 (U = 2.5 eV on Fe), in its magnetic order", "program": "dft", "known_error": "In our tests of HSE06 on 15 magnetic insulators, beside four in which it gave no value or didn't finish, the electronic permittivity was typically 6% from the measured one, and no crystal's mean error was much over 10%, except in two compounds of Eu, whose values were 20 and 51% too high."}, "notes": ["The indices and the reflectance, at normal incidence, hold well below the gap and above the vibrations, and the polarisability is by Clausius and Mossotti's relation. A single permittivity is a mean over directions, and the single index and the reflectance follow from the mean electronic permittivity. The principal indices are listed lowest first, and the birefringence is their spread.", "Tensors have x along a and y in the plane of a and b, and a Born tensor is that of the atom at its site's listed position, with a row for each direction of the field. An element's sites are numbered in the structure's order.", "The structure's stability wasn't tested in HSE06.", "The remaining notes are on the crystal's structure and ground state.", "In our tests on five chlorides and bromides, the gap in r²SCAN with a U was up to 1.5 eV too narrow.", "r²SCAN+U+rVV10 can choose the wrong magnetic order, or give one to a crystal that really has none."], "caution": "The crystal's structure or ground state is in some doubt; see the notes after the results.", "structure": {"cell": {"a": 9.426, "c": 15.437}, "sites": [["Cs", "4a", 0, 0, 0.25], ["Cs", "8h", 0.157, 0.657, 0], ["Fe", "4b", 0, 0.5, 0.25], ["Br", "4c", 0, 0, 0], ["Br", "16l", 0.1467, 0.6467, 0.3457]], "relaxed_in": "r²SCAN+U+rVV10 (U = 2.5 eV on Fe)", "starting_structure": "a calculated one from the Materials Project"}, "values": {"electronic_permittivity": 2.88, "refractive_index": 1.7, "principal_refractive_indices": [1.684, 1.702, 1.702], "birefringence": 0.019, "reflectance_below_the_gap": 0.067, "electronic_polarisability_Å3_per_formula_unit": 31.5, "electronic_permittivity_tensor": [[2.9, 0, 0], [0, 2.9, 0], [0, 0, 2.84]], "born_charges_e": [{"site": "Cs1", "mean": 1.33, "tensor": [[1.35, 0, 0], [0, 1.35, 0], [0, 0, 1.3]]}, {"site": "Cs2", "mean": 1.3, "tensor": [[1.31, 0.02, 0], [0.02, 1.31, 0], [0, 0, 1.27]]}, {"site": "Fe", "mean": 1.94, "tensor": [[2.01, 0, 0], [0, 2.01, 0], [0, 0, 1.81]]}, {"site": "Br1", "mean": -1.3, "tensor": [[-1.35, 0.11, 0], [-0.11, -1.35, 0], [0, 0, -1.2]]}, {"site": "Br2", "mean": -1.14, "tensor": [[-1.16, -0.26, -0.26], [-0.26, -1.16, -0.26], [-0.25, -0.25, -1.11]]}]}, "ground_state": {"method": "r²SCAN+U+rVV10", "program": "dft", "energy_above_hull_meV_per_atom": 10, "magnetic_order": "ferromagnetic", "kind_of_order_is_decided_in_this_method": false}, "notes_on_the_results": {"notes": ["The remaining notes are on the crystal's structure and ground state.", "The magnetic order is undecided, since the lowest states are too close to rank with confidence.", "The gap depends on the order: in r²SCAN+U+rVV10 and on the same k-points, another state, with opposed spins and no net moment, has a gap that is 0.08 eV wider."]}, "run_times": {"this_property": ["HSE06 single point (18 atoms, 2×2×2 k-mesh, spin-polarised): 3.5 min on 16 vCPUs (AMD EPYC).", "HSE06 DFPT permittivity and Born charges with their ground state (18 atoms, 2×2×2 k-mesh, further k-points of its own for the field's response, spin-polarised): 4.4 min on 32 vCPUs (AMD EPYC).", "Together these used 3.3 vCPU-hours."]}}